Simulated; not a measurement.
{"formula": "Tl3Pb2PuTe6", "space_group": "C2/m", "property": "altermagnetism and spin splitting", "method": {"name": "r²SCAN+rVV10", "program": "dft", "known_error": "Its classing of a given order agreed with a second analysis for all 137 antiferromagnets in our tests, so it is as sure as the calculated order and structure."}, "notes": ["These values belong to the calculated collinear order, which may well not be the real one, and another order would have others.", "The values leave out spin–orbit coupling.", "The remaining notes are on the crystal's structure and ground state.", "A partly filled 5f shell has several states in r²SCAN, and a calculation can end in one that is up to 0.1 eV per atom above the lowest, with another gap and another ranking of the magnetic orders. In our tests, r²SCAN's volumes for metals with moments on plutonium ran from 6% too small to 10% too large.", "The moments on plutonium are the spins alone, without the orbital moment, which opposes the spin and is usually as large or larger. The real moments on plutonium, and their order, may be quite different, and in many such metals they vanish. With five 5f electrons plutonium's real moment is about 1 μB at most, and with six it is zero, so a larger spin here doesn't mean a larger real moment.", "DFT can miss strong correlation in the 5f bands of plutonium, so the real states at the Fermi level may be quite different.", "r²SCAN+rVV10 can give a metal moments that are too large, or that the real one lacks, and can choose the wrong order."], "structure": {"cell": {"a": 7.871, "b": 13.605, "c": 8.148, "beta": 108.67}, "sites": [["Tl", "2a", 0, 0, 0], ["Tl", "4g", 0, 0.3256, 0], ["Pb", "4h", 0, 0.1641, 0.5], ["Pu", "2d", 0, 0.5, 0.5], ["Te", "4i", 0.2662, 0, 0.7397], ["Te", "8j", 0.2338, 0.3414, 0.7294]], "relaxed_in": "r²SCAN+rVV10", "starting_structure": "a calculated one from the Alexandria database"}, "values": {"is_altermagnet": false, "largest_spin_moment_within_a_sphere_μB": 4.63}, "ground_state": {"method": "r²SCAN+rVV10", "program": "dft", "energy_above_hull_meV_per_atom": 47, "magnetic_order": "antiferromagnetic"}, "notes_on_the_results": {"notes": ["In the calculated order, spins are parallel out to 7.86 Å, and opposed in all of the Pu–Pu pairs at 8.15 Å and in all at 9.34 Å. The real crystal's pattern can be another.", "It isn't an altermagnet, since a translation takes one spin's atoms to the other's, which makes the two spins' bands the same at every k-point. None of the orders that were searched is one."]}}